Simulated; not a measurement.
{"formula": "Cs3Mn2Br2Cl5", "space_group": "I4/mmm", "property": "Bader charges", "method": {"name": "r²SCAN+U+rVV10 (U = 1.7 eV on Mn), with Bader's analysis of the density", "program": "our DFT code", "known_error": "In our tests on over 100 crystals, our DFT code's and VASP's mean charges of an element differed by 0.01 e in the median, and by about 0.3 e at most, in perchlorates, where our DFT code's match a calculation with all the electrons."}, "notes": ["A Bader charge is not an oxidation state: in a salt it's usually smaller, and in an alloy it also counts how the atoms share the space.", "Our own script averages the atoms' charges, and gives any maximum of the density on a bond between two like atoms of a non-metal or metalloid to those atoms.", "The remaining notes are on the crystal's structure and ground state.", "In our tests on five chlorides and bromides, the gap in r²SCAN with a U was up to 1.5 eV too narrow.", "r²SCAN+U+rVV10 can choose the wrong magnetic order, or give one to a crystal that really has none."], "values": {"mean_charges_e": {"Cs": 0.85, "Mn": 1.45, "Br": -0.77, "Cl": -0.78}, "mean_basin_volumes_Å3": {"Cs": 36.1, "Mn": 11.6, "Br": 41.7, "Cl": 28.7}}, "structure": {"cell": {"a": 5.135, "c": 27.563}, "sites": [["Cs", "2a", 0, 0, 0], ["Cs", "4e", 0, 0, 0.1789], ["Mn", "4e", 0, 0, 0.4071], ["Br", "4e", 0, 0, 0.3102], ["Cl", "2b", 0, 0, 0.5], ["Cl", "8g", 0, 0.5, 0.0909]], "relaxed_in": "r²SCAN+U+rVV10 (U = 1.7 eV on Mn)", "starting_structure": "a calculated one from the Alexandria database"}, "ground_state": {"method": "r²SCAN+U+rVV10", "program": "our DFT code", "energy_above_hull_meV_per_atom": 0, "magnetic_order": "antiferromagnetic"}, "run_times": {"this_property": ["Our DFT code, r²SCAN+U+rVV10 single point with Bader charges (24 atoms, 75 k-points, spin-polarised): 63 s on 16 vCPUs (Intel Xeon)."]}}